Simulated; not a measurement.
{"formula": "Ru2TiGe", "space_group": "Fm-3m", "property": "relaxed structure and ground state", "method": {"name": "rev-vdW-DF2", "program": "VASP 6.6.1", "in_general": "The crystal is relaxed with density functional theory in VASP, a plane-wave PAW code, using rev-vdW-DF2, a nonlocal van der Waals functional, with spin. DFT starts from a learned potential's guess (PET-MAD or PET-OMat) where that lies near the starting structure, and from the starting structure too where the guess goes far. A few collinear magnetic orders are tried wherever a moment survives, and the relaxation keeps the starting symmetry unless such an order lowers it. All this is at 0 K, for perfectly ordered crystals, without zero-point energy, spin–orbit coupling or a Hubbard U. VASP gives the energies, forces and stresses, and our own optimiser moves the atoms and the cell, with the stress corrected for the finite cutoff."}, "values": {"volume_Å3_per_atom": 13.83, "density_g_per_cm3": 9.68, "formation_energy_eV_per_atom": -0.683, "band_gap_eV": 0.0, "magnetic_order": "none"}, "structure": {"cell": {"a": 6.049}, "sites": [["Ru", "8c", 0.25, 0.25, 0.25], ["Ti", "4a", 0, 0, 0], ["Ge", "4b", 0.5, 0.5, 0.5]], "relaxed_in": "rev-vdW-DF2", "starting_structure": "a calculated one from the Materials Cloud three-dimensional crystals database, as copied in the data set Massive Atomic Diversity", "before_relaxation": {"space_group": "Fm-3m", "cell": {"a": 6.007}, "sites": [["Ru", "8c", 0.25, 0.25, 0.25], ["Ti", "4a", 0, 0, 0], ["Ge", "4b", 0.5, 0.5, 0.5]]}}, "notes_on_the_results": {"notes": ["Relaxed Ru₂TiGe: space group Fm-3m, 4 atoms in the primitive cell, 13.83 Å³ per atom, 9.68 g/cm³", "Neighbours: Ru has 4 Ge at 2.62 Å, 4 Ti at 2.62 Å and 6 Ru at 3.02 Å. Ti has 8 Ru at 2.62 Å and 6 Ge at 3.02 Å. Ge has 8 Ru at 2.62 Å and 6 Ti at 3.02 Å.", "Formation energy: −0.683 eV per atom, from hcp Ru (space group P6_3/mmc), ω-Ti (space group P6/mmm; rev-vdW-DF2 puts this form 11 meV per atom lower than hcp Ti) and Ge (space group Fd-3m).", "Magnetism: no moments. No lower state came from starting with parallel spins.", "Band gap (rev-vdW-DF2): none, as the valence and conduction bands overlap, by at least 0.14 eV. The density of states at the Fermi level, averaged over about 0.1 eV, is 0.03 per eV per atom."]}, "run_times": {"this_calculation": ["VASP, rev-vdW-DF2 single point, 3 runs (4 atoms, light settings): from 20 s (432 k-points) to 44 s (5×5×5 k-mesh, spin-polarised) on 16 vCPUs, summing to 91 s.", "The learned potential PET-OMat, finite-difference Hessian to precondition DFT's relaxation, 2 runs (4 atoms): 10 to 16 s each on 4 vCPUs (Intel Xeon).", "VASP, rev-vdW-DF2 relaxation, 2 runs (4 atoms, 3 steps): 61 s (7×7×7 k-mesh) and 2.4 min (2,000 k-points) on 16 vCPUs.", "VASP, rev-vdW-DF2 single point with band energies (4 atoms, 9×9×9 k-mesh, bands at 317 k-points): 1.7 min on 16 vCPUs (AMD EPYC).", "Together these used 1.8 vCPU-hours."]}}